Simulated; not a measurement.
{"subject": "Segregation of Cl to the coherent interface of Ir(111) with Ru(0001)", "series": ["Guests at the coherent interface of Ir(111) with Ru(0001), in which the guest changes", "Cl at the interfaces of Ir (fcc), in which the other material or the faces that meet changes"], "method": "Plane-wave PAW r²SCAN, at a cutoff of 570 eV, with no spin–orbit coupling, zero-point energy or entropy. The periodic cell has 120 sites and one guest for every 0.77 nm² of the interface, 9.4 Å from its images. Its size is fixed, and its second interface, whose atoms are held, is 13.3 Å away across the Ir. The learned potential PET-MAD proposed forms at the interface from 35 starts. r²SCAN relaxed 3 of those forms, mostly the likeliest to be lowest. The perfect crystal, in a cell of 108 sites, was searched likewise. The starts had the guest both on sites and in holes, and an atom that it replaces goes to the perfect crystal. A guest beside a vacancy wasn't tried, and a large one may lie lower there. Nor was it tried on the sites of the Ru or inside that, where it may lie lower. Relaxations ran to 0.015 eV/Å, looser than the program's default, on 6 k-points with a Gaussian smearing of 0.25 eV. Each energy is a single point on 36 k-points, at a smearing of 0.15 eV, with a search for lower electronic states, extrapolated to no smearing. In those the program solves a few k-points and interpolates to the rest, which isn't its default, and the search's trials take a coarser mesh. The other cells' meshes are about as dense. The other methods are such single points on r²SCAN's lowest structures, scaled to their own volume of Ir: PBEsol (390 eV, lengths × 0.9959) and RPBE (390 eV, lengths × 1.011). Neighbours are an element's atoms up to 1.25 times as far as its nearest. A segregation energy is a form's energy less that of the guest's lowest form in the perfect crystal, so a negative one means that the interface binds it. Whether the guest would dissolve or precipitate isn't tested.", "known_errors": "In our tests on 6 cases at interfaces, twice the area moved the lowest segregation energy by 0.04 eV on average (8% of the mean size, and at most 0.11 eV), and the change in the work of separation by 0.07 eV on average (8% of the mean size, and at most 0.18 eV). Harder searches on other potentials found a form over 0.05 eV lower, in the bulk or at the interface, in none of 20 random cases, and on the faces in 4 of 20. None of those tests had a compound wire or SiO2. ", "lab_check": "Too few measurements could be compared to pass or fail our segregation energies at interfaces. Against the only one, a loosely measured enthalpy at Al's interface with Al₂O₃, r²SCAN bound the guest too weakly, by 57% of the measured size.", "clean_interface": {"method": "r²SCAN", "surface_cells_of_wire_and_partner": [1, 1], "angle_between_their_shortest_lattice_vectors_deg": 0.0, "wire_strain_percent": 0, "partner_principal_strains_percent": [0.5, 0.5], "wire_thickness_A": 13.3, "partner_thickness_A": 8.5, "wire_atoms_in_a_full_layer": 12, "wire_atoms_added_at_the_interface": 0, "wires_outer_layers": [{"atoms": 12, "spacing_from_the_partners_first_layer_A": 2.17}], "pairs_across_the_interface": {"Ir-Ru": {"shortest_A": 2.68, "within_3.44_A": {"pairs_per_nm2": 46.9, "mean_A": 2.68}}}, "work_of_separation_J_m2": 5.48, "work_of_parting_one_layer_within_the_wire_J_m2": 4.76, "found_by": "learned potentials' searches over translations and the number of the wire's atoms, with the lowest forms relaxed in r²SCAN. The orientation and termination were chosen, and the interface was kept sharp."}, "in_the_perfect_crystal": [{"form": "in place of Ir", "r²SCAN": {"site_without_the_guest": {"neighbours": "12 Ir at a mean 2.72 Å", "Voronoi_volume_A3": 14.2}, "guest_off_that_site_A": 0.6, "guest_to_neighbours_A": {"Ir": [2.34, 2.34, 2.34, 2.84, 2.84, 2.84, 2.84, 2.84, 2.84]}, "guest_Voronoi_volume_A3": 14.7, "largest_move_of_the_host_A": 0.09, "guest_Bader_charge_e": -0.31}}], "at_the_interface": [{"form": "in place of Ir, 0.4 Å from the plane", "such_places_per_nm2": 15.62, "r²SCAN": {"site_without_the_guest": {"neighbours": "3 Ru at a mean 2.68 Å and 9 Ir at a mean 2.73 Å", "Voronoi_volume_A3": 14.1}, "guest_off_that_site_A": 0.65, "guest_to_neighbours_A": {"Ru": [2.26, 2.26, 2.26], "Ir": [2.86, 2.86, 2.86, 2.86, 2.87, 2.87, 3.3, 3.3, 3.3]}, "guest_Voronoi_volume_A3": 14.5, "largest_move_of_the_host_A": 0.1, "guest_Bader_charge_e": -0.38, "segregation_energy_eV": -0.7}}, {"form": "in place of Ir, 3.3 Å from the plane", "such_places_per_nm2": 15.62, "r²SCAN": {"site_without_the_guest": {"neighbours": "12 Ir at a mean 2.72 Å", "Voronoi_volume_A3": 14.3}, "guest_off_that_site_A": 0.55, "guest_to_neighbours_A": {"Ir": [2.33, 2.33, 2.45, 2.76, 2.76, 2.82, 2.82]}, "guest_Voronoi_volume_A3": 14.8, "largest_move_of_the_host_A": 0.08, "guest_Bader_charge_e": -0.32, "segregation_energy_eV": -0.14}}], "lowest_form": {"segregation_energy_eV": {"r²SCAN": -0.7, "PBEsol": -0.67, "RPBE": -0.64}, "agreement": "The methods agree on the sign. In r²SCAN, PBEsol and RPBE the interface binds the guest. They span 0.06 eV, or 9% of the largest."}, "cohesion": {"method": "The cell is parted between its two materials by 13 Å of vacuum, with a dipole correction, and relaxed. The change in the work of separation is the guest's energy on the faces less that in its lowest form at the interface (Rice and Wang's measure), so a positive one strengthens it and a negative one embrittles it. This is ideal brittle parting, with no plasticity, and it matters only as far as the guest gathers there. r²SCAN relaxed 5 of the potential's forms on the faces. The two materials stay joined at the cell's second interface.", "lab_check": "This sort missed its lab check, of the sign of a guest's effect on adhesion. With the guest in the lowest form that counted on either face, r²SCAN (in some cases r²SCAN+rVV10) had the right sign in 12 of 13 cases where it lowers a measured adhesion, and in 6 of 11 where it raises one (3 of 11 before we found values on oxides' faces unsound, and stopped counting them). With the guest kept on the wire's face those were 9 of 13 and 9 of 11. Most of the measurements are loose, and a bare face can be far more reactive than a real one.", "doubts": ["Some of these results are doubtful; see the notes after them."], "with_the_guest_on_the_face_of_the_wire": {"form": "added, 1.9 Å beyond the outermost plane of the face of Ir", "r²SCAN": {"guest_to_neighbours_A": {"Ir": [2.49, 2.49, 2.49]}, "largest_move_of_the_host_A": 0.06, "guest_Bader_charge_e": -0.37, "change_in_work_function_eV": -0.23, "segregation_energy_eV": -6.26}, "change_in_work_of_separation_eV_per_guest": {"r²SCAN": -5.57, "PBEsol": -5.33, "RPBE": -5.26}, "at_this_coverage": {"r²SCAN": {"J_m2": -1.16, "percent_of_the_clean_work": -21.2}}, "agreement": "The methods agree on the sign. In r²SCAN, PBEsol and RPBE it lowers the work of this parting, which isn't the easiest. They span 0.31 eV, or 6% of the largest."}, "with_the_guest_on_the_face_of_the_other_material": {"form": "added, 1.9 Å beyond the outermost plane of the face of Ru", "r²SCAN": {"guest_to_neighbours_A": {"Ru": [2.49, 2.49, 2.49]}, "largest_move_of_the_host_A": 0.04, "guest_Bader_charge_e": -0.5, "change_in_work_function_eV": -0.02, "segregation_energy_eV": -7.07}, "change_in_work_of_separation_eV_per_guest": {"r²SCAN": -6.37, "PBEsol": -6.12, "RPBE": -6.05}, "at_this_coverage": {"r²SCAN": {"J_m2": -1.33, "percent_of_the_clean_work": -24.2}}, "agreement": "The methods agree on the sign. In r²SCAN, PBEsol and RPBE it lowers the work of separation of the interface. They span 0.32 eV, or 5% of the largest."}, "notes_on_the_results": {"doubts": ["The clean Ir parts more easily within itself, so this isn't where the joint would break, and its own atoms may also gain by staying on the other face."]}}, "structure": {"about": "The lowest form at the interface, relaxed in r²SCAN, in Å, from the guest outwards. The interface is normal to z.", "cell": [[8.156, 4.709, 0.0], [-8.156, 4.709, 0.0], [0.0, 0.0, 21.83]], "atoms": "Cl 0.00 0.00 0.00; Ru 1.44 -0.83 1.53; Ru 0.00 1.66 1.53; Ru -1.44 -0.83 1.54; Ir -1.38 -2.41 -0.69; Ir -2.78 0.01 -0.69; Ir 2.78 0.01 -0.69; Ir 1.40 2.40 -0.69; Ir 1.38 -2.41 -0.69; Ir -1.40 2.41 -0.69; Ir 0.00 -1.56 -2.90; Ir -1.35 0.78 -2.90; Ir 1.36 0.78 -2.90; Ru 2.72 1.57 1.51; Ru -2.72 1.57 1.51; Ru 0.00 -3.14 1.51; Ru 0.00 0.00 3.64; Ir 2.70 -1.56 -2.90; Ir -2.69 -1.56 -2.90; Ir 0.00 3.11 -2.90; Ru 1.35 3.92 1.52; Ru 4.07 -0.79 1.52; Ru -1.36 3.92 1.52; Ru 2.72 -3.13 1.52; Ru -2.72 -3.13 1.52; Ru -4.07 -0.79 1.52; Ru 2.72 0.01 3.64; Ru 1.37 2.36 3.64; Ru -2.72 0.00 3.64; Ru -1.36 -2.36 3.64; Ru -1.37 2.36 3.64; Ru 1.36 -2.36 3.64; Ir -4.07 -2.35 -0.66; Ir 4.07 -2.35 -0.66; Ir 0.00 4.70 -0.66; Ir 1.36 -3.92 -2.91; Ir 4.08 0.79 -2.91; Ir 2.72 3.14 -2.91; Ir -1.36 -3.92 -2.91; Ir -2.72 3.14 -2.91; Ir -4.08 0.79 -2.91; Ir -1.36 -0.78 -5.12; Ir 1.36 -0.78 -5.12; Ir 0.00 1.57 -5.12; Ir -5.44 0.00 -0.64; Ir 5.44 0.00 -0.64; Ru 4.07 2.35 3.64; Ru -4.07 2.35 3.64; Ru 0.00 -4.70 3.64; Ru 0.00 1.57 5.75; Ru 1.36 -0.79 5.75; Ru -1.36 -0.79 5.75; Ir 0.00 -3.14 -5.12; Ir -2.72 1.57 -5.12; Ir 2.72 1.57 -5.13; Ru -5.44 0.00 3.63; Ru 5.44 0.00 3.63; Ru 2.72 1.57 5.76; Ru -2.72 1.57 5.76; Ru 0.00 -3.14 5.76; Ir -2.71 -3.14 -5.12; Ir -4.07 -0.78 -5.12; Ir 2.72 -3.14 -5.12; Ir -1.36 3.92 -5.12; Ir 4.08 -0.78 -5.12; Ir 1.36 3.92 -5.12; Ru 4.08 -0.79 5.75; Ru -4.08 -0.79 5.75; Ir 0.00 0.00 -7.33; Ir -1.36 -2.35 -7.34; Ir -2.71 0.00 -7.34; Ir 1.36 -2.35 -7.34; Ir -1.36 2.35 -7.34; Ir 2.72 0.00 -7.34; Ir 1.36 2.35 -7.34; Ru 0.00 0.00 7.86; Ru -5.44 1.57 5.75; Ru 5.44 1.57 5.75; Ru -2.72 0.00 7.86; Ru -1.36 -2.35 7.86; Ru -1.36 2.36 7.86; Ru 1.36 -2.35 7.86; Ru 1.36 2.36 7.86; Ru 2.72 0.00 7.86; Ir 0.00 -4.70 -7.33; Ir -4.07 2.35 -7.33; Ir 4.08 2.35 -7.33; Ru 6.80 -0.78 5.75; Ru -6.80 -0.78 5.75; Ir -5.43 0.00 -7.34; Ir 5.44 0.00 -7.34; Ru -4.08 -2.35 7.86; Ru -4.08 2.36 7.86; Ru -5.44 0.00 7.86; Ru 5.44 0.00 7.86; Ir 1.36 0.79 -9.55; Ir 0.00 -1.57 -9.55; Ir -1.36 0.79 -9.55; Ir -2.72 -1.57 -9.55; Ir 2.72 -1.57 -9.55; Ir 0.00 3.14 -9.55; Ir -1.36 -0.78 10.03; Ir 0.00 1.57 10.03; Ir 1.36 -0.78 10.03; Ir -4.08 0.79 -9.55; Ir -1.36 -3.92 -9.55; Ir 4.08 0.79 -9.55; Ir -2.72 1.57 10.03; Ir 0.00 -3.14 10.03; Ir 2.72 1.57 10.03; Ir -4.08 -0.78 10.03; Ir -2.72 -3.14 10.03; Ir 4.08 -0.78 10.03; Ir -5.43 -1.57 -9.55; Ir 5.44 -1.57 -9.55; Ru -8.15 0.00 7.86; Ir -5.44 1.57 10.03; Ir -6.79 0.79 -9.55; Ir -6.79 -0.78 10.03; Ir 6.80 -0.78 10.03"}, "run_times": ["relaxations with the learned potential PET-MAD, which propose the guest's sites, 3 runs (108 to 120 atoms): 102 to 169 s each on 16 vCPUs (AMD EPYC, Intel Xeon).", "r²SCAN relaxation, 8 runs (108 to 121 atoms): 135 to 1,041 s each on 8 vCPUs (AMD EPYC, Intel Xeon).", "r²SCAN single point, with a search for lower electronic states, in the DFT code, 2 runs (108 to 120 atoms): 302 to 888 s each on 16 vCPUs (AMD EPYC, Intel Xeon).", "r²SCAN single point, with a search for lower electronic states, in the DFT code, 7 runs (108 to 121 atoms): 48 to 111 s each on one H100.", "PBEsol stresses of the perfect crystal, for its lattice, in the DFT code (1 atoms): 5 s on 16 vCPUs (AMD EPYC).", "PBEsol single point, with a search for lower electronic states, in the DFT code, 4 runs (108 to 120 atoms): 19 to 32 s each on one H200.", "RPBE stresses of the perfect crystal, for its lattice, in the DFT code (1 atoms): 5 s on 16 vCPUs (AMD EPYC).", "RPBE single point, with a search for lower electronic states, in the DFT code, 5 runs (108 to 121 atoms): 19 to 42 s each on one H100.", "RPBE single point, with a search for lower electronic states, in the DFT code, 3 runs (108 to 120 atoms): 21 to 31 s each on one H200.", "PBEsol single point, with a search for lower electronic states, in the DFT code, 4 runs (120 to 121 atoms): 22 to 35 s each on one H100.", "r²SCAN relaxation (120 atoms): 16 s on one H200.", "r²SCAN relaxation, 6 runs (120 to 121 atoms): 20 to 29 s each on one H100.", "r²SCAN single point, with a search for lower electronic states, in the DFT code (120 atoms): 90 s on one H200."]}